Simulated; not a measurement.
{"material": "amorphous SiO₂/largely crystalline HfO₂ with an oxide layer of 75% Po and 25% In", "family": "dipole layers between amorphous silica and largely crystalline hafnia", "design": {"dopant": "Po", "codopant": "In", "share": 25}, "added_cations_1e14_per_cm2": {"In": 1.81, "Po": 5.44}, "method": "Learned potentials made this structure. NEP89 quenched the two films, and PET-MAD relaxed them, and then, with every mass set to 25 u, melted the middle of the stack at 5000 K, held it at 3200 K for 4.5 ps, cooled it to 1400 K in 9 ps and then to 100 K, and relaxed it. r²SCAN at 500 eV (PAW, Γ point, dipole correction) then relaxed it for up to 12 steps, towards 0.12 eV/Å. Atoms tagged 0 stayed where the potentials put them, and those tagged 2 moved as one body. The undoped stacks' and crystalline oxides' values were calculated beforehand in the DFT code, with the same PAW files. A threshold shift is the vacuum step of a blank, which is the same stack with a layer of HfO₂, less this stack's.", "check_against_measurements": "This method missed its check: for six elements, differences between mean shifts were 0.32 V off, where 0.25 was allowed and predicting no change gives 0.44. That supports a large change's direction, and not its size. The other quantities are unchecked. No measured shift was compared for In. No measured shift was compared for Po.", "limits": "There is no silicon channel, gate metal or fixed charge, and the layer was put at the interface by hand. The potentials have no explicit long-range electrostatics. PET-MAD's energies favour large dipoles more than r²SCAN's do, so it probably exaggerates differences between layers. The slab's free faces can set its gap. The melt's height is fixed by an assumed volume for each oxide, which the added thickness mostly repeats.", "note": "This is one small glass. Its step scatters from glass to glass by 0.6 to 1.2 V, depending on the layer, so only the mean of many is a prediction. A state's shares are as the DFT code divides it among the atoms, and another division would give other shares.", "zero_of_the_shifts": "The blank only adds HfO₂ to HfO₂, which should shift nothing, yet its vacuum step lies 0.26 ± 0.05 V from that of the stack with no layer, for an unknown cause. So the zero of these shifts is unsure by about that much, and those from the blank were mostly more negative than the measured ones.", "threshold_shift_of_all_cells_V": {"mean": -0.716, "standard_error": 0.068, "cells": 125, "mean_from_the_stack_with_no_layer": -0.455}, "r2SCAN": {"vacuum_step_hafnia_less_silica_eV": -1.392, "slab_gap_eV": 2.923, "highest_filled_state_shares": {"O": 0.89, "Si": 0.0, "Hf": 0.03, "In": 0.01, "Po": 0.08}, "lowest_empty_state_shares": {"O": 0.46, "Si": 0.01, "Hf": 0.04, "In": 0.0, "Po": 0.49}, "threshold_shift_V": -0.31, "largest_force_left_eV_per_angstrom": 0.51, "dopants": {"In": {"effective_coordination_number": 4.0, "oxygen_bond_angstrom": 2.06, "share_of_its_oxygens_on_Si": 0.44, "share_of_its_oxygens_on_Hf": 0.56}, "Po": {"effective_coordination_number": 4.0, "oxygen_bond_angstrom": 2.116, "share_of_its_oxygens_on_Si": 0.23, "share_of_its_oxygens_on_Hf": 0.59}}, "Si_O_Si_bridges": 43, "oxygens_on_one_Si": 10, "O_O_bonds": 0}, "structure_from_the_learned_potentials": {"cell_angstrom": [10.5, 10.5, 30.0], "elements": "O O O O O Si Si Si Si O Si Si O O O O O O O O Si Si O O Si Si O O O O Si O O Si Si O O Si O O Si Si Si Si O Si O O O O O O Si Si O O O Si O O O O O Si O O O O O Si O O Hf O Hf Hf Hf Hf O O O O O O O O O O O Hf O O O O O O O O O O O O O O Hf Hf Hf O O O O O Hf Hf Hf O O O O O Hf Hf Hf Hf Hf Hf O Hf O Hf Hf O O O O O Hf Hf O O Hf O O O O In O Po Po Po O Po O O O O O O O O O O In Po O O Po", "tags": "01101001111001001110010101100011110000111111101110000111000000000011100122111121112121122122212112121221121221212121121212212222112211112122211211111111111111111111111", "positions_angstrom": [[1.5, 6.109, 8.829], [1.834, 1.081, 9.87], [10.428, 8.382, 14.424], [9.453, 1.032, 5.502], [5.931, 5.109, 14.227], [4.208, 8.184, 6.507], [9.647, 2.476, 6.297], [9.57, 5.576, 11.298], [6.757, 6.195, 15.074], [3.762, 9.712, 11.077], [7.047, 4.498, 9.742], [3.072, 6.487, 8.695], [7.533, 4.379, 8.198], [0.203, 4.414, 11.361], [8.498, 3.562, 5.883], [2.8, 2.696, 7.821], [1.813, 2.759, 12.362], [4.287, 8.941, 17.568], [5.685, 7.507, 11.887], [9.347, 2.106, 7.86], [7.524, 4.675, 6.612], [0.256, 3.15, 12.395], [7.769, 8.031, 7.94], [4.22, 2.363, 11.349], [6.704, 9.218, 7.97], [0.396, 7.31, 9.1], [9.549, 6.296, 12.749], [3.265, 4.152, 5.737], [8.193, 6.123, 6.227], [9.105, 8.671, 5.7], [3.288, 2.27, 12.679], [1.857, 10.274, 16.56], [9.691, 0.353, 9.894], [5.853, 2.199, 11.304], [9.963, 10.041, 6.013], [0.976, 9.902, 5.494], [5.645, 8.907, 6.785], [2.952, 1.328, 8.686], [6.051, 0.572, 11.041], [3.192, 0.71, 13.161], [4.967, 6.342, 11.055], [2.674, 9.861, 12.335], [0.75, 10.334, 10.165], [4.454, 4.788, 13.636], [9.942, 6.764, 10.266], [2.338, 2.895, 6.264], [9.707, 1.979, 12.086], [3.648, 6.754, 10.193], [5.957, 5.664, 9.957], [3.351, 7.867, 7.86], [0.69, 3.065, 6.132], [9.98, 10.101, 7.635], [4.397, 5.188, 6.375], [4.966, 10.244, 10.128], [5.836, 9.118, 9.359], [4.435, 5.183, 12.079], [5.934, 4.643, 6.172], [2.359, 10.478, 6.109], [3.961, 5.355, 7.943], [3.424, 9.337, 5.687], [2.252, 0.192, 7.741], [2.692, 1.472, 5.514], [4.458, 0.77, 8.949], [8.807, 7.499, 6.834], [10.143, 7.243, 7.697], [4.354, 6.725, 5.76], [0.919, 8.805, 9.507], [8.227, 4.841, 10.793], [6.429, 3.033, 10.049], [9.003, 0.622, 8.417], [7.481, 0.161, 7.987], [2.596, 8.655, 13.375], [3.89, 5.016, 24.077], [5.04, 3.265, 24.502], [7.668, 8.53, 20.363], [9.559, 4.128, 15.597], [0.169, 6.599, 19.068], [7.815, 0.616, 16.411], [10.29, 3.275, 24.506], [1.707, 5.119, 18.781], [1.457, 6.707, 20.923], [1.744, 3.254, 20.75], [2.598, 3.273, 24.453], [7.45, 7.48, 14.256], [5.361, 5.016, 22.688], [9.679, 1.982, 19.495], [8.18, 5.594, 15.568], [5.36, 8.518, 22.686], [10.287, 10.274, 24.501], [5.449, 10.303, 18.739], [7.845, 10.272, 24.452], [7.887, 8.522, 22.494], [5.361, 1.519, 22.683], [6.579, 5.422, 18.797], [2.596, 10.27, 24.449], [9.894, 6.626, 17.359], [0.278, 3.692, 17.043], [2.64, 1.525, 22.494], [9.769, 1.074, 16.722], [2.638, 8.523, 22.489], [0.72, 5.822, 15.205], [5.038, 10.268, 24.499], [5.035, 6.766, 24.501], [4.466, 3.988, 20.246], [4.974, 6.921, 17.984], [1.226, 10.274, 22.976], [2.828, 1.32, 20.354], [7.889, 5.02, 22.497], [10.286, 6.771, 24.502], [3.35, 5.658, 14.451], [7.844, 6.775, 24.452], [5.962, 6.827, 16.287], [6.479, 3.269, 22.976], [8.088, 1.223, 20.289], [1.229, 3.275, 22.978], [7.633, 0.116, 14.387], [9.698, 4.716, 19.669], [7.89, 1.524, 22.495], [5.512, 0.455, 16.652], [7.848, 3.272, 24.453], [2.91, 5.181, 20.401], [3.888, 8.518, 24.075], [9.138, 8.521, 24.08], [7.865, 5.261, 20.351], [6.475, 6.768, 22.977], [9.142, 5.021, 24.081], [2.594, 6.773, 24.445], [3.894, 1.518, 24.077], [8.326, 9.3, 16.824], [0.484, 3.327, 18.99], [6.477, 10.27, 22.976], [0.11, 8.523, 22.69], [1.534, 10.313, 20.884], [7.101, 3.262, 20.587], [6.516, 10.317, 20.802], [6.664, 6.775, 20.997], [9.142, 1.524, 24.081], [2.536, 8.501, 20.348], [0.112, 1.527, 22.69], [2.639, 5.018, 22.492], [1.224, 6.772, 22.973], [6.312, 8.41, 18.874], [3.834, 6.919, 19.815], [0.11, 5.022, 22.688], [5.138, 9.041, 14.282], [8.247, 1.902, 13.48], [4.492, 1.639, 19.186], [3.856, 9.9, 15.805], [0.436, 0.006, 17.969], [2.516, 5.132, 16.326], [3.096, 6.9, 16.928], [5.622, 3.486, 18.684], [3.868, 9.973, 20.036], [3.98, 3.225, 13.811], [4.361, 4.821, 17.64], [10.342, 3.613, 13.9], [1.709, 1.588, 18.683], [9.021, 9.97, 20.142], [8.189, 2.639, 15.468], [6.538, 2.601, 12.666], [1.232, 8.326, 18.892], [7.18, 1.006, 18.457], [9.129, 7.71, 15.852], [0.98, 7.008, 13.496], [9.018, 7.064, 20.109], [1.164, 10.057, 11.72], [6.682, 8.988, 13.099]]}, "structure_after_r2SCAN": {"cell_angstrom": [10.5, 10.5, 30.0], "elements": "O O O O O Si Si Si Si O Si Si O O O O O O O O Si Si O O Si Si O O O O Si O O Si Si O O Si O O Si Si Si Si O Si O O O O O O Si Si O O O Si O O O O O Si O O O O O Si O O Hf O Hf Hf Hf Hf O O O O O O O O O O O Hf O O O O O O O O O O O O O O Hf Hf Hf O O O O O Hf Hf Hf O O O O O Hf Hf Hf Hf Hf Hf O Hf O Hf Hf O O O O O Hf Hf O O Hf O O O O In O Po Po Po O Po O O O O O O O O O O In Po O O Po", "tags": "01101001111001001110010101100011110000111111101110000111000000000011100122111121112121122122212112121221121221212121121212212222112211112122211211111111111111111111111", "positions_angstrom": [[1.5, 6.109, 8.829], [1.85, 1.075, 9.887], [10.278, 8.598, 14.12], [9.453, 1.032, 5.502], [6.054, 5.076, 14.372], [4.208, 8.184, 6.507], [9.647, 2.476, 6.297], [9.562, 5.615, 11.288], [6.803, 6.271, 15.166], [3.815, 9.761, 11.141], [7.058, 4.503, 9.731], [3.072, 6.487, 8.695], [7.533, 4.379, 8.198], [0.25, 4.511, 11.275], [8.498, 3.562, 5.883], [2.8, 2.696, 7.821], [2.034, 3.038, 12.266], [4.091, 9.109, 18.224], [5.664, 7.551, 11.834], [9.347, 2.106, 7.86], [7.524, 4.675, 6.612], [0.454, 3.299, 12.339], [7.769, 8.031, 7.94], [4.365, 2.344, 11.422], [6.704, 9.218, 7.97], [0.404, 7.319, 9.094], [9.512, 6.258, 12.768], [3.265, 4.152, 5.737], [8.193, 6.123, 6.227], [9.105, 8.671, 5.7], [3.391, 2.336, 12.713], [2.124, 10.521, 16.566], [9.701, 0.342, 9.9], [5.979, 2.183, 11.318], [9.963, 10.041, 6.013], [0.976, 9.902, 5.494], [5.645, 8.907, 6.785], [2.952, 1.328, 8.686], [6.13, 0.556, 11.016], [3.081, 0.812, 13.166], [5.003, 6.339, 11.036], [2.706, 9.924, 12.379], [0.77, 10.323, 10.161], [4.612, 4.793, 13.671], [9.957, 6.847, 10.306], [2.338, 2.895, 6.264], [9.997, 2.036, 12.097], [3.639, 6.699, 10.212], [5.976, 5.676, 9.915], [3.351, 7.867, 7.86], [0.69, 3.065, 6.132], [9.98, 10.101, 7.635], [4.397, 5.188, 6.375], [4.989, 10.262, 10.134], [5.829, 9.117, 9.356], [4.635, 5.155, 12.108], [5.934, 4.643, 6.172], [2.359, 10.478, 6.109], [3.961, 5.355, 7.943], [3.424, 9.337, 5.687], [2.252, 0.192, 7.741], [2.692, 1.472, 5.514], [4.458, 0.77, 8.949], [8.807, 7.499, 6.834], [10.143, 7.243, 7.697], [4.354, 6.725, 5.76], [0.949, 8.812, 9.475], [8.248, 4.859, 10.758], [6.48, 3.024, 10.04], [9.003, 0.622, 8.417], [7.481, 0.161, 7.987], [2.583, 8.712, 13.441], [4.125, 5.4, 23.913], [5.275, 3.649, 24.338], [7.944, 8.866, 20.242], [9.603, 4.214, 15.441], [0.358, 7.025, 19.023], [7.75, 0.536, 16.301], [10.525, 3.658, 24.342], [1.772, 5.538, 18.613], [1.73, 7.079, 20.733], [1.786, 3.694, 20.622], [2.833, 3.656, 24.289], [7.369, 7.508, 14.247], [5.596, 5.4, 22.524], [9.833, 2.325, 19.229], [8.257, 5.741, 15.719], [5.594, 8.902, 22.522], [10.522, 10.657, 24.337], [5.549, 10.575, 18.781], [8.08, 10.656, 24.288], [8.122, 8.906, 22.33], [5.596, 1.903, 22.519], [6.718, 5.728, 18.755], [2.83, 10.653, 24.285], [10.219, 7.336, 17.287], [0.445, 3.924, 16.821], [2.874, 1.908, 22.33], [9.75, 0.627, 16.671], [2.872, 8.907, 22.325], [0.913, 6.209, 15.092], [5.272, 10.652, 24.335], [5.27, 7.15, 24.337], [4.44, 3.831, 20.421], [5.265, 7.162, 18.208], [1.46, 10.658, 22.812], [3.067, 1.812, 20.23], [8.123, 5.404, 22.332], [10.521, 7.154, 24.338], [3.519, 5.746, 14.412], [8.078, 7.159, 24.288], [5.886, 6.885, 16.324], [6.714, 3.652, 22.812], [8.266, 1.579, 20.073], [1.464, 3.659, 22.814], [7.706, 0.139, 14.255], [9.775, 5.099, 19.325], [8.125, 1.908, 22.331], [5.505, 0.187, 16.705], [8.082, 3.656, 24.289], [3.106, 5.471, 20.193], [4.123, 8.901, 23.91], [9.373, 8.905, 23.916], [8.069, 5.607, 20.231], [6.71, 7.152, 22.813], [9.376, 5.404, 23.916], [2.829, 7.157, 24.281], [4.128, 1.902, 23.913], [7.873, 9.188, 16.585], [0.643, 3.698, 18.81], [6.711, 10.653, 22.812], [0.345, 8.907, 22.526], [1.759, 10.746, 20.669], [7.242, 3.585, 20.453], [6.825, 10.648, 20.662], [6.886, 7.15, 20.835], [9.377, 1.907, 23.917], [2.916, 8.928, 20.154], [0.346, 1.911, 22.526], [2.874, 5.402, 22.328], [1.459, 7.156, 22.809], [6.547, 8.699, 18.798], [4.165, 7.188, 19.995], [0.344, 5.406, 22.524], [5.117, 9.428, 14.045], [8.47, 1.841, 13.394], [4.58, 1.905, 18.786], [3.804, 9.477, 16.065], [0.637, 0.295, 18.098], [2.558, 5.568, 16.217], [3.276, 7.326, 16.787], [5.664, 3.744, 18.769], [4.198, 10.521, 20.342], [4.116, 3.242, 13.872], [4.225, 5.195, 18.224], [10.594, 3.831, 13.833], [1.929, 2.064, 18.556], [9.244, 10.312, 19.719], [8.426, 2.663, 15.363], [6.744, 2.589, 12.637], [1.394, 8.801, 18.854], [7.246, 1.349, 18.32], [9.162, 7.924, 15.702], [0.907, 7.259, 13.286], [9.285, 7.379, 20.182], [1.193, 9.982, 11.706], [6.688, 9.021, 13.021]]}, "run_times": ["melt and quench of 2 cells with the learned potential PET-MAD, 64 runs (167 atoms): 2,156 to 4,934 s each on 4 vCPUs (AMD EPYC, Intel Xeon).", "r²SCAN relaxation, 125 runs (167 atoms): 555 to 2,486 s each on 16 vCPUs (AMD EPYC, Intel Xeon).", "HSE06 single point, 4 runs (167 atoms): 668 to 1,699 s each on 16 vCPUs (AMD EPYC, Intel Xeon)."]}